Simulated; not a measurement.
{"formula": "Y2VO5", "space_group": "C2/c", "property": "phonon spectrum", "method": {"name": "harmonic phonons by finite displacements in r²SCAN+U", "program": "The DFT code for the forces and phonopy 4.13 for the interpolation, with our own scripts for the force constants and sums", "known_error": "In our tests of r²SCAN on magnetic insulators, mostly with a U, the highest optical frequency at Γ, without any longitudinal shift, was typically 1% from the measured one and at worst 35% (17 crystals), and the entropy, which lacks the spins' part, up to 22% too low (4)."}, "notes": ["The force constants are from frozen waves at 6 distinct wavevectors, on a superlattice that is at least 13 Å across.", "The LO–TO splitting is from Born charges and ε∞ found by perturbation theory with PBEsol+U, on the crystal as relaxed in PBEsol+U, with a U of 2.4 eV on V, so the longitudinal modes and the highest frequency are less sure than the rest.", "The optical frequencies at Γ are without the shift of the longitudinal modes.", "The sums over the modes are given whether or not the crystal survives to each temperature, and leave out anharmonicity, thermal expansion and the spins' part.", "An instability between the calculated wavevectors could be missed, as could a weak one to a uniform strain.", "The Debye temperature is that of a Debye spectrum with the same mean frequency, and can lie far from the usual one, which rests on the sound waves.", "The dispersion's lines are in the reciprocal axes of the conventional cell, and run from Γ up to the wave that doubles the primitive cell. A point with * is interpolated, which is least sure for the lowest branches, and can make a real mode imaginary. At ζ = 0 the longitudinal modes have their shift for that direction. Only the lowest and the highest modes are listed, and … stands for the rest.", "Wavevectors q are in the reciprocal axes of the conventional cell.", "The remaining notes are on the crystal's structure and ground state.", "r²SCAN+U can choose the wrong magnetic order, or give one to a crystal that really has none.", "A U can give moments to a compound with one d electron that really has none, as it does the metal SrVO₃, and VO₂, whose ions really pair."], "caution": "The crystal's structure or ground state is in some doubt; see the notes after the results.", "structure": {"cell": {"a": 15.083, "b": 6.828, "c": 10.261, "beta": 121.76}, "sites": [["Y", "8f", 0.0326, 0.2396, 0.4558], ["Y", "8f", 0.1339, 0.1418, 0.8328], ["V", "8f", 0.1856, 0.4037, 0.3102], ["O", "8f", 0.0202, 0.1036, 0.903], ["O", "8f", 0.0781, 0.515, 0.1473], ["O", "8f", 0.1115, 0.191, 0.3084], ["O", "8f", 0.194, 0.1595, 0.6675], ["O", "8f", 0.2064, 0.4299, 0.9577]], "relaxed_in": "r²SCAN+U (U = 1 eV on V)", "starting_structure": "a calculated one from the Materials Project"}, "values": {"has_imaginary_modes": false, "highest_frequency_cm-1": 867, "optical_frequencies_at_gamma_cm-1": [60, 74, 90, 98, 102, 104, 110, 113, 124, 135, 136, 139, 146, 146, 148, 151, 154, 168, 173, 174, 176, 177, 189, 192, 197, 200, 202, 206, 209, 224, 227, 233, 235, 242, 242, 249, 262, 265, 270, 272, 277, 278, 279, 283, 284, 287, 305, 305, 307, 308, 327, 329, 331, 334, 341, 348, 348, 353, 361, 367, 372, 380, 382, 388, 389, 421, 424, 425, 426, 437, 444, 452, 478, 509, 536, 550, 570, 596, 618, 667, 679, 685, 701, 714, 730, 738, 740, 758, 793, 798, 806, 811, 813], "highest_longitudinal_frequency_at_gamma_cm-1": 859, "frequencies_at_zone_boundary_cm-1": {"q = (1, 0, 1/2)": [44, 44, 65, 65, 83, 83, 105, 105, 108, 108, 120, 120, 126, 126, 138, 138, 143, 143, 159, 159, 169, 169, 175, 175, 188, 188, 192, 192, 201, 201, 209, 209, 227, 227, 237, 237, 249, 249, 251, 251, 259, 259, 273, 273, 279, 279, 286, 286, 293, 293, 298, 298, 322, 322, 332, 332, 340, 340, 350, 350, 369, 369, 380, 380, 384, 384, 396, 396, 416, 416, 426, 426, 447, 447, 457, 457, 546, 546, 570, 570, 621, 621, 664, 664, 707, 707, 717, 717, 740, 740, 787, 787, 809, 809, 841, 841], "q = (0, 0, 1/2)": [50, 50, 65, 65, 76, 76, 89, 89, 106, 106, 126, 126, 135, 135, 136, 136, 150, 150, 158, 158, 166, 166, 174, 174, 187, 187, 191, 191, 201, 201, 209, 209, 221, 221, 236, 236, 240, 240, 257, 257, 268, 268, 273, 273, 278, 278, 291, 291, 302, 302, 311, 311, 322, 322, 328, 328, 337, 337, 352, 352, 369, 369, 383, 383, 387, 387, 393, 393, 415, 415, 430, 430, 446, 446, 473, 473, 519, 519, 564, 564, 648, 648, 673, 673, 701, 701, 726, 726, 739, 739, 797, 797, 804, 804, 807, 807], "q = (1, 0, 0)": [50, 58, 62, 65, 84, 92, 95, 102, 104, 104, 116, 121, 123, 131, 132, 144, 148, 150, 156, 160, 165, 168, 168, 179, 187, 191, 195, 195, 203, 204, 209, 214, 215, 218, 226, 236, 243, 248, 253, 260, 267, 270, 272, 272, 273, 283, 285, 290, 292, 296, 301, 310, 315, 323, 330, 334, 342, 342, 345, 346, 361, 363, 378, 383, 385, 395, 399, 400, 409, 418, 421, 429, 431, 451, 452, 472, 539, 553, 562, 581, 621, 653, 655, 675, 692, 712, 713, 714, 730, 746, 790, 795, 802, 804, 806, 867], "q = (1/2, 1/2, 0)": [58, 58, 72, 88, 90, 98, 112, 114, 119, 119, 126, 129, 129, 133, 136, 143, 148, 154, 157, 157, 163, 167, 170, 180, 182, 188, 189, 194, 201, 202, 214, 215, 226, 226, 230, 231, 235, 244, 250, 257, 262, 265, 265, 267, 280, 283, 284, 292, 292, 302, 306, 313, 315, 330, 332, 339, 341, 348, 351, 353, 357, 365, 370, 388, 388, 392, 392, 394, 410, 410, 426, 430, 440, 440, 465, 466, 509, 544, 556, 579, 607, 636, 640, 676, 676, 688, 716, 742, 768, 783, 792, 802, 804, 805, 808, 809], "q = (1/2, 1/2, 1/2)": [70, 80, 82, 83, 87, 96, 100, 106, 116, 119, 119, 119, 130, 131, 139, 144, 145, 150, 158, 165, 169, 172, 183, 184, 186, 189, 190, 194, 201, 205, 207, 214, 216, 220, 220, 236, 240, 242, 248, 255, 260, 266, 267, 271, 273, 276, 284, 295, 296, 302, 306, 313, 314, 331, 332, 338, 341, 348, 349, 359, 360, 374, 377, 381, 386, 390, 395, 400, 401, 420, 421, 427, 429, 449, 464, 470, 509, 530, 565, 570, 608, 635, 654, 673, 675, 703, 710, 740, 754, 787, 791, 800, 802, 806, 809, 812]}, "dispersion_cm-1": {"(ζ, 0, 0)": {"ζ = 0": [0, 0, 0, 60, 74, 90, 98, 102, 104, 110, 113, 124, 135, 139, 139, 146, 147, "…", 798, 806, 811, 813, 857], "ζ = 1/2*": [41, 49, 60, 60, 68, 86, 92, 100, 102, 112, 123, 124, 132, 134, 135, "…", 794, 805, 807, 810, 862], "ζ = 1": [50, 58, 62, 65, 84, 92, 95, 102, 104, 104, 116, 121, 123, 131, 132, 144, "…", 795, 802, 804, 806, 867]}, "(0, ζ, 0)": {"ζ = 0": [0, 0, 0, 60, 74, 90, 98, 102, 104, 111, 113, 124, 135, 136, 141, 146, 146, "…", 796, 801, 806, 811, 813], "ζ = 1/2*": [47, 68, 77, 90, 91, 104, 109, 109, 113, 117, 121, 122, 124, 137, 137, "…", 801, 801, 805, 809, 814], "ζ = 1": [50, 58, 62, 65, 84, 92, 95, 102, 104, 104, 116, 121, 123, 131, 132, 144, "…", 795, 802, 804, 806, 867]}, "(0, 0, ζ)": {"ζ = 0": [0, 0, 0, 61, 74, 90, 98, 102, 104, 110, 113, 124, 135, 139, 140, 146, 147, "…", 796, 798, 806, 811, 813], "ζ = 1/4*": [29, 34, 57, 64, 67, 86, 90, 95, 99, 110, 122, 127, 134, 137, 140, "…", 799, 799, 805, 810, 812], "ζ = 1/2": [50, 50, 65, 65, 76, 76, 89, 89, 106, 106, 126, 126, 135, 135, 136, 136, 150, 150, 158, 158, 166, 166, 174, 174, 187, 187, 191, 191, 201, 201, "…", 726, 726, 739, 739, 797, 797, 804, 804, 807, 807]}}, "density_of_states": {"bin_width_cm-1": 50, "percent_of_modes": [1, 6, 11, 11, 10, 12, 10, 9, 7, 2, 2, 2, 2, 4, 3, 3, 4, 0]}, "mean_frequency_cm-1": 344, "mean_frequency_by_element_cm-1": {"Y": 183, "V": 343, "O": 409}, "debye_temperature_of_the_mean_frequency_K": 660, "widest_gap_cm-1": 26, "branch_groups": [{"branches": 76, "range_cm-1": [0, 480], "kinetic_energy_percent": {"O": 57, "Y": 31, "V": 12}}, {"branches": 20, "range_cm-1": [506, 867], "kinetic_energy_percent": {"O": 84, "V": 14}}], "zero_point_energy_meV_per_atom": 64.0, "vibrational_free_energy_meV_per_atom": {"50 K": 64, "100 K": 62, "200 K": 52, "298 K": 35, "600 K": -55, "1000 K": -230}, "vibrational_entropy_J_per_K_mol_atoms": {"50 K": 1.3, "100 K": 5.1, "200 K": 13.5, "298 K": 20.6, "600 K": 35.7, "1000 K": 47.9}, "isochoric_heat_capacity_J_per_K_mol_atoms": {"50 K": 3.0, "100 K": 8.5, "200 K": 15.8, "298 K": 19.4, "600 K": 23.2, "1000 K": 24.3}, "isochoric_specific_heat_at_298_K_J_per_g_K": 0.503, "mean_on_site_force_constant_N_per_m": {"Y": 222, "V": 508, "O": 198}, "rms_displacement_along_one_axis_at_298_K_Å": {"Y": 0.076, "V": 0.075, "O": 0.096}, "rms_displacement_along_one_axis_at_0_K_Å": {"Y": 0.037, "V": 0.04, "O": 0.06}, "rms_displacement_by_axis_at_298_K_Å": {"Y": {"a": 0.074, "b": 0.083, "c": 0.071}, "V": {"a": 0.068, "b": 0.071, "c": 0.089}, "O": {"a": 0.096, "b": 0.1, "c": 0.101}}}, "ground_state": {"method": "r²SCAN+U", "program": "dft", "energy_above_hull_meV_per_atom": 68, "magnetic_order": "ferromagnetic", "kind_of_order_is_decided_in_this_method": false}, "notes_on_the_results": {"notes": ["The zone's boundary is listed only where a wave doubles the cell. The softest mode there has 63% of its kinetic energy on Y, 24% on O and 13% on V, and moves the atoms mostly along b. O moves furthest.", "The forces are those of its calculated ferromagnetic order at 0 K.", "The remaining notes are on the crystal's structure and ground state.", "The magnetic order is undecided, since the lowest states are too close to rank with confidence.", "The gap depends on the order: in r²SCAN+U and on the same k-points, another state, with opposed spins and no net moment, has a gap that is 0.10 eV wider."]}, "run_times": {"this_property": ["r²SCAN+U single point, 217 runs (spin-polarised): from 57 s (32 atoms, 64 k-points) to 4.7 min (64 atoms, 32 k-points) on 16 vCPUs (AMD EPYC), summing to 9.7 h.", "PBEsol+U single point, 2 runs (32 atoms, 24 k-points, spin-polarised): 23 to 27 s each on 4 vCPUs (AMD EPYC).", "PBEsol+U single point (32 atoms, 96 k-points, spin-polarised): 29 s on 16 vCPUs (AMD EPYC).", "PBEsol+U search for the lowest filling of the orbitals (32 atoms, 12 k-points, spin-polarised, light settings): 7.4 min on 4 vCPUs (AMD EPYC).", "PBEsol+U relaxation (32 atoms, 24 k-points, spin-polarised, 6 steps): 21 s on 16 vCPUs (AMD EPYC).", "PBEsol+U single point with band energies, 3 runs (32 atoms, 96 k-points, spin-polarised): from 27 s (bands at 15 k-points) to 49 s (bands at 66 k-points) on 16 vCPUs (AMD EPYC), summing to 1.8 min.", "PBEsol+U DFPT permittivity and Born charges with their ground state (32 atoms, 60 k-points, 96-point k-mesh for the field's response in a reduced basis, spin-polarised): 7.5 min on 32 vCPUs (AMD EPYC).", "phonopy, phonon spectrum and thermal properties from given force constants (32 atoms): 20 s on 4 vCPUs (AMD EPYC).", "phonopy, phonon density of states from given force constants (32 atoms): 8 s on 4 vCPUs (AMD EPYC).", "phonopy, phonon dispersion from given force constants (32 atoms): 2 s on 4 vCPUs (AMD EPYC).", "Together these used 160 vCPU-hours."]}}